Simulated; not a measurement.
{"formula": "Y(ClO4)3", "space_group": "P6_3/m", "property": "spin–orbit splittings at the band edges", "method": {"name": "r²SCAN with spin–orbit coupling", "program": "dft", "known_error": "In our tests on 11 semiconductors with no atom heavier than tellurium, r²SCAN's split-off energies were typically 5% under the measured ones (in Carrier and Wei, arXiv:cond-mat/0403409), while its gaps are usually too narrow, and its spin splittings have had only one test against measurement (Sakano et al., arXiv:1205.3005)."}, "notes": ["The bands, and so the gap, were made self-consistent with spin–orbit coupling, with no atom moved.", "The crystal has an inversion, which with time reversal keeps every level twofold, so no band's spins are split.", "The remaining notes are on the crystal's structure and ground state.", "The gap in r²SCAN is typically 20 to 30% too narrow, by our tests."], "caution": "The crystal's structure or ground state is in some doubt; see the notes after the results.", "values": {"r²SCAN_gap_without_the_coupling_eV": 6.02, "r²SCAN_gap_with_the_coupling_eV": 6.01, "valence_top_at": "M", "conduction_bottom_at": "K", "valence_spin_splitting_meV": 0, "valence_spin_splitting_coefficient_α_eV_Å": 0, "conduction_spin_splitting_meV": 0, "conduction_spin_splitting_coefficient_α_eV_Å": 0}, "structure": {"cell": {"a": 9.485, "c": 5.561}, "sites": [["Y", "2c", "1/3", "2/3", 0.25], ["Cl", "6h", 0.3936, 0.0941, 0.25], ["O", "6h", 0.0811, 0.3839, 0.25], ["O", "6h", 0.2894, 0.16, 0.25], ["O", "12i", 0.1467, 0.6468, 0.5395]], "relaxed_in": "r²SCAN", "starting_structure": "a calculated one from the Materials Cloud three-dimensional crystals database, as copied in the data set Massive Atomic Diversity"}, "ground_state": {"method": "r²SCAN", "program": "dft", "energy_above_hull_meV_per_atom": 104, "magnetic_order": "none"}, "notes_on_the_results": {"notes": ["Without the coupling, the conduction edge at K has three levels within 175 meV. With it, the second pair of levels there lies 148 meV higher than the first, and the third 205 meV higher. The closest fit to one threefold level has a split-off energy of 74 meV, with the reverse of the coupling's sign in p orbitals. That doesn't count as a value, since unrelated levels can fit an energy so far under their spread by chance.", "Without the coupling, the valence edge isn't a threefold level that lies clear of the other bands, so it gets no split-off energy.", "The remaining notes are on the crystal's structure and ground state.", "Learned potentials relaxed some other structures of this formula and put them higher, and DFT didn't calculate them, so one may still be lower."]}, "run_times": {"this_property": ["r²SCAN+SOC single point with band energies (32 atoms, 36 k-points, with a search for the band edges over many further k-points): 27 s on 16 vCPUs (AMD EPYC)."]}}